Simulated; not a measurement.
{"material": "amorphous Co₆₈B₃₂", "nominal_atomic_percent": {"B": 32.0, "Co": 68.0}, "how_its_cells_were_made": "The learned potential PET-OMat-S 1.0 cooled 4 melts of about 100 atoms (starting temperature 2400 to 2700 K) at 66 to 74 K/ps, with its pressure corrected to DFT's, to 45% of their starting temperature, and then to 300 K in a few ps. VASP, in r²SCAN at one k-point, with collinear spin from a ferromagnetic start, then relaxed each glass's atoms and volume at 0 K. So fast a quench leaves more disorder than a real glass has, and the composition may really crystallise or unmix.", "cell": "Number 2 of 4. One cell's values scatter about the glass's.", "atoms_in_the_cell": {"B": 32, "Co": 68}, "structure": {"method": "A learned potential's quench, relaxed in r²SCAN by VASP.", "cubic_cell_side_angstrom": 9.661, "positions_angstrom": {"B": [[3.54, 4.91, 3.09], [7.55, 3.68, 6.22], [0.42, 4.14, 3.1], [8.19, 5.85, 5.04], [9.32, 8.92, 9.21], [7.97, 4.15, 2.23], [3.99, 4.37, 1.4], [7.83, 0.47, 1.92], [2.74, 9.46, 7.92], [2.28, 2.08, 5.66], [4.35, 6.8, 8.71], [8.54, 7.52, 4.56], [6.12, 9.58, 9.11], [1.84, 8.15, 4.33], [8.71, 2.93, 3.61], [1.77, 0.44, 6.5], [4.09, 5.13, 8.25], [1.04, 0.08, 3.41], [4.59, 2.36, 7.67], [3.97, 9.23, 1.27], [8.92, 7.14, 1.53], [5.54, 3.08, 3.77], [6.36, 7.74, 6.45], [2.9, 5.75, 5.78], [7.3, 5.29, 9.03], [1.36, 4.81, 6.38], [6.79, 0.22, 3.32], [5.93, 6.8, 2.17], [1.05, 6.12, 9.0], [8.41, 0.63, 6.24], [3.98, 0.59, 2.8], [0.4, 6.04, 7.35]], "Co": [[3.01, 8.11, 9.48], [7.56, 1.99, 5.07], [0.89, 6.56, 5.33], [1.03, 2.27, 4.03], [0.19, 4.88, 0.9], [7.43, 5.91, 1.26], [2.26, 1.96, 7.8], [6.26, 6.67, 4.28], [8.65, 4.58, 7.67], [7.13, 4.24, 4.26], [0.0, 9.51, 1.55], [2.2, 3.7, 2.26], [2.69, 5.47, 0.31], [8.08, 1.03, 0.02], [5.63, 4.73, 2.5], [3.43, 3.92, 6.72], [9.49, 2.37, 1.77], [5.85, 0.47, 1.41], [2.1, 4.44, 4.56], [7.59, 8.4, 0.45], [0.41, 2.73, 6.55], [4.67, 4.8, 4.74], [0.92, 8.09, 7.88], [3.96, 0.82, 9.27], [2.7, 8.25, 6.22], [5.29, 5.37, 0.19], [2.5, 8.5, 2.42], [8.82, 0.67, 3.65], [1.96, 2.59, 0.35], [7.33, 9.04, 5.14], [5.98, 1.99, 9.11], [3.44, 6.89, 4.24], [3.93, 6.56, 1.92], [4.79, 8.63, 7.79], [6.12, 0.79, 6.76], [9.6, 2.66, 9.01], [7.63, 9.05, 7.78], [5.34, 1.07, 4.26], [6.69, 5.48, 6.3], [8.83, 6.72, 9.0], [0.29, 9.03, 5.47], [7.5, 8.09, 2.76], [8.42, 7.13, 6.57], [9.38, 4.26, 5.07], [2.52, 6.27, 7.62], [1.06, 7.39, 0.83], [3.52, 2.63, 4.1], [0.24, 7.9, 3.19], [4.64, 6.49, 6.53], [2.71, 0.34, 4.47], [3.87, 0.93, 6.43], [1.64, 6.05, 2.73], [2.2, 1.23, 2.16], [5.31, 7.89, 0.52], [1.5, 0.29, 9.59], [7.04, 2.32, 2.57], [5.55, 2.96, 5.88], [6.48, 6.93, 8.29], [7.61, 3.55, 0.3], [0.08, 0.65, 7.7], [1.47, 4.21, 8.28], [4.53, 2.43, 1.83], [7.81, 2.21, 7.54], [5.04, 8.48, 2.98], [8.82, 5.78, 3.2], [3.9, 3.39, 9.2], [4.89, 8.62, 5.34], [6.0, 4.08, 7.97]]}}, "density": {"method": "The volume that VASP's r²SCAN gave after the learned potential's quench.", "known_error": "Against 31 measured amorphous metals it was 3% high on average, and its root-mean-square error in a change was 9%.", "g_per_cm3": 8.02}}